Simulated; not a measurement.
{"formula": "GdCu2O4", "space_group": "I4_1/a", "property": "band gap and magnetic moments under pressure", "method": {"name": "r²SCAN, from cells of slightly less and more volume with the shape and atoms relaxed, at 0 K", "program": "dft", "known_error": "In our tests of r²SCAN on nine mostly stiff crystals without moments, the gap's dE/d ln V was on average 1.0 eV from the measured one and its dE/dP 7 meV per GPa, though a soft crystal's error per GPa can be many times that, and those tests say nothing of a magnet's slopes."}, "notes": ["The remaining notes are on the crystal's structure and ground state.", "r²SCAN can choose the wrong magnetic order, or give one to a crystal that really has none."], "caution": "Some of these results are doubtful; see the notes after them.", "values": {"gap_slope_with_pressure_meV_per_GPa": -4.8, "gap_slope_with_log_volume_eV": 0.81, "least_direct_gap_slope_with_log_volume_eV": 0.59, "log_moment_slope_with_log_volume": 0.04, "hydrostatic_bulk_modulus_GPa": 167}, "structure": {"origin_choice": 2, "cell": {"a": 5.692, "c": 9.613}, "sites": [["Gd", "4a", 0, 0.25, 0.125], ["Cu", "8d", 0, 0, 0.5], ["O", "16f", 0.145, 0.0365, 0.3238]], "relaxed_in": "r²SCAN", "starting_structure": "a calculated one from the Alexandria database"}, "ground_state": {"method": "r²SCAN", "program": "dft", "energy_above_hull_meV_per_atom": 0, "band_gap_eV": 0.42, "magnetic_order": "antiferromagnetic", "kind_of_order_is_decided_in_this_method": false}, "notes_on_the_results": {"notes": ["With 2% less and more volume (steps of 0.02 in ln V), and the shape and atoms relaxed, in the same magnetic order, the pressure changes by +3.48 and −3.20 GPa, which is a bulk modulus of 167 GPa. Each 1% of volume changes a by 0.42% and c by 0.17%.", "The r²SCAN gap changes by −17 meV when squeezed and by +16 meV when stretched, so dE/d ln V is 0.81 eV and dE/dP is −4.8 meV per GPa.", "The least direct gap changes by −12 meV when squeezed and by +12 meV when stretched, so its dE/d ln V is 0.59 eV and its dE/dP is −3.6 meV per GPa.", "The integral of the spin density's size, which is 1.15 μB per atom, changes by −0.08% when squeezed and by +0.08% when stretched, so d ln m/d ln V is 0.04.", "A slope of under 1 eV in the volume is within the method's error, so even its sign is unsure.", "The remaining notes are on the crystal's structure and ground state.", "The magnetic order is undecided, since the runs disagree on how the lowest states rank.", "In its magnetic order, a distortion strains the crystal by up to 1.7% and shifts atoms by up to 0.05 Å, which is averaged out in the structure that is given.", "Without a U, the gap in r²SCAN of a compound with moments on an open d shell can be several times too narrow."]}, "run_times": {"this_property": ["r²SCAN relaxation in a fixed cell, 7 runs (14 atoms, 245 k-points, spin-polarised): from 57 s (1 step) to 2.2 min (4 steps) on 16 vCPUs (AMD EPYC), summing to 11 min.", "r²SCAN single point with band energies, 3 runs (14 atoms, 245 k-points, bands at 123 k-points, spin-polarised): 43 to 65 s each on 16 vCPUs (AMD EPYC), summing to 2.9 min.", "Together these used 3.6 vCPU-hours."]}}